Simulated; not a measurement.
{"formula": "Cr2Pd3Pt3", "space_group": "Pmmm", "property": "magnetic moments under pressure", "method": {"name": "r²SCAN, from cells of slightly less and more volume with the shape and atoms relaxed, at 0 K", "program": "dft", "known_error": "In our tests of r²SCAN on three strongly magnetic metals, the net moment's fall with pressure was within 12% of the measured one in two of them, but three times too small in YFe₂, and in 29 crystals whose d ln m/d ln V was 1 or more, another meta-GGA found no magnetic order in half, and typically differed by a factor of two in the rest."}, "notes": ["The values leave out spin–orbit coupling.", "The remaining notes are on the crystal's structure and ground state.", "r²SCAN puts the magnetic metals Cr, Fe and Co too low in energy beside many of their compounds, so one that has been made can seem unstable, most of all where that element is among its competing phases.", "r²SCAN can give a metal moments that are too large, or that the real one lacks, and can choose the wrong order."], "structure": {"cell": {"a": 3.901, "b": 3.89, "c": 7.808}, "sites": [["Cr", "2q", 0, 0, 0.2508], ["Pd", "1e", 0, 0.5, 0], ["Pd", "2t", 0.5, 0.5, 0.2486], ["Pt", "1b", 0.5, 0, 0], ["Pt", "1d", 0.5, 0, 0.5], ["Pt", "1g", 0, 0.5, 0.5]], "relaxed_in": "r²SCAN", "starting_structure": "a calculated one from the Alexandria database"}, "values": {"log_moment_slope_with_log_volume": 0.63, "hydrostatic_bulk_modulus_GPa": 198}, "ground_state": {"method": "r²SCAN", "program": "dft", "energy_above_hull_meV_per_atom": 25, "magnetic_order": "antiferromagnetic"}, "notes_on_the_results": {"notes": ["With 2% less and more volume (steps of 0.02 in ln V), and the shape and atoms relaxed, in the same magnetic order, the pressure changes by +4.17 and −3.75 GPa, which is a bulk modulus of 198 GPa. Each 1% of volume changes a by 0.33%, b by 0.32% and c by 0.35%.", "The integral of the spin density's size, which is 0.97 μB per atom, changes by −1.29% when squeezed and by +1.24% when stretched, so d ln m/d ln V is 0.63.", "The remaining notes are on the crystal's structure and ground state.", "The crystal lies 25 meV per atom above another structure of this formula, one from our own calculations in space group P4/mmm."]}, "run_times": {"this_property": ["r²SCAN relaxation in a fixed cell, 6 runs (16 atoms, 392 k-points, spin-polarised): from 35 s to 58 s (both of those: 2 steps) on 16 vCPUs (AMD EPYC), summing to 4.6 min."]}}